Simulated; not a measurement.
{"what": "The least recoil energy that knocks SiH off a surface, as in sputtering and in the ion step of plasma atomic layer etching", "surface": "4H-SiC(0001), with one H on each top Si atom", "kick": "It's given to the group SiH, led by its Si, along the outward normal.", "series": "Other records change the material, its ending, the modifier, its coverage, the kicked atoms or the angle.", "method": "Born–Oppenheimer molecular dynamics in plane-wave PAW DFT, with r²SCAN in VASP, a cutoff of 400 eV and no dipole correction. It has a shifted 2×2 mesh, Gaussian smearing of 0.08 eV, whose free energy it follows, and the PAW files C, H and Si.", "search": "The kicked atoms are given one common velocity, and the rest start still, at 0 K. Velocity Verlet moves them on VASP's forces, with no thermostat and a time step that keeps each move under about 0.1 Å. As bonds stretch, the electrons are solved again from spin-polarised starts, and a lower state is taken. A trial near the threshold then goes back to about where that state became the lower. The energy that it still gains is added to the outward motion of the kicked atoms and their ligands. A trial ends once the leading atom has turned back, or has come clear, with whatever it carries, by 2.5 Å more than the covalent radii's sum and at least 4 Å, or by 0.8 Å less once it's over the whole slab and pulled by under 0.2 eV/Å. One that does neither in 1.6 ps or 700 steps, or that nears the slab's next image, counts as not leaving. One that is clear counts as leaving if it has energy to spare. That is its kinetic energy along the normal, less the binding that remains and the numerical drift of the total energy, of which a hot molecule, or one with atoms that weren't kicked, is charged only its rise's share. The binding comes from the slab and the fragment calculated apart, each neutral and as it stands. Kicks are tried until one that takes it off and one that doesn't lie within 6%. That assumes that a stronger kick never does less, which can fail where the atom runs into others or can take them with it. Where that seemed likely, a weaker kick was tried too.", "limits": "This is one site and one direction, and counts only the first flight. What leaves is taken to be neutral, and the electrons stay in their lowest state that was found. Their total spin is free to change, which a real flight may be too quick for, and would then cost more. There are no vibrations, which would spread the threshold, and no spin–orbit coupling, which would lower it for a heavy open-shell atom. It isn't the ion energy at which sputtering begins, since an ion passes on only part of its energy, and that has to be turned outwards.", "check_against_measurements": "Three thresholds in r²SCAN were checked against electron-beam damage. A threshold's largest part is the energy to free an atom, which was checked by 24 elements' cohesive energies, without zero-point or spin–orbit terms. In r²SCAN those are a mean of 0.36 eV (6%) off, and the differences between elements 0.51 eV (25%), of which 94% have the right sign. The three thresholds meet the marks that were set beforehand, and those differences miss theirs, of 20%. Neither check has a surface of this sort, so it's unchecked.", "slab": "C₄₈H₂₄Si₄₈, over 98 Å². The slab was cut from the bulk crystal, with 4 bilayers and an H-capped back. The lowest bilayer and its H are held. It ends on a hexagonally stacked bilayer, which is one of this polytype's two sorts of terrace. Its lattice is r²SCAN+rVV10's, from our DFT code. Its free atoms were relaxed in r²SCAN in VASP, to a largest force of 0.01 eV/Å.", "threshold_in_r²SCAN": {"eV": 12.9, "between_eV": [12.52, 13.21], "found": "as the middle of those two kicks, to within 2.7%", "the_Si_leaves_just_above_it_as": "SiH", "ratio_to_the_frozen_removal_energy": 1.25}, "the_kicked_atoms": {"about": "In r²SCAN, before the kick. Bonds are judged by distance, up to 1.25 times the covalent radii's sum, but none is counted between a compound's cations, and only one for an H on a non-metal. Bader's charges scatter by about 0.1 e between like atoms, and divide a bond between the host's own atoms unreliably.", "kicked_mass_Da": 29.1, "depth_of_the_Si_under_the_highest_atom_Å": 1.49, "bonds_to_the_rest_Å": {"Si–C": [1.88, 1.88, 1.88]}, "bonds_within_the_group_Å": {"Si–H": [1.49]}, "Bader_charges_e": {"the_kicked_Si": 2.69, "the_whole_group": 2.05, "mean_of_the_atoms_that_hold_it": {"C": -2.73}}, "the_slab's_gap_on_these_k_points_eV": 3.14}, "frozen_removal_energy": {"about": "The energy to take the kicked atoms far away with every atom frozen, theirs and the slab's, as single points on the r²SCAN structure. The slab and the free atoms are each neutral, and each the lowest that a few starting spins led to. The other methods start from r²SCAN's electronic states, and only rVV10 has long-range dispersion. Nothing relaxes, so it's more than a desorption energy.", "eV": {"r²SCAN": 10.27, "r²SCAN+rVV10": 10.5, "PBEsol": 10.71, "RPBE": 9.41, "HSE06": 10.54}, "the_methods": "agree that it costs energy", "spread_eV": 1.3, "spread_%_of_r²SCAN's": 12.7, "moments_in_r²SCAN_μB": {"free SiH": 1, "the slab that is left": 1.0}}, "trials_in_r²SCAN": [{"kick_eV": 12.52, "outcome": "the Si turned back", "after_fs": 312, "steps_calculated": 226, "highest_rise_of_the_group's_centre_Å": 3.26, "gained_by_changes_of_spin_state_eV": 0.03, "drift_of_the_total_energy_%_of_the_kick": 0.2}, {"kick_eV": 13.21, "outcome": "SiH leaves", "after_fs": 152, "steps_calculated": 119, "highest_rise_of_the_group's_centre_Å": 4.55, "kinetic_energy_along_the_normal_eV": 0.57, "binding_that_remains_eV": 0.04, "spare_eV": 0.53, "gained_by_changes_of_spin_state_eV": 0.03, "drift_of_the_total_energy_%_of_the_kick": 0.0}, {"kick_eV": 14.67, "outcome": "SiH leaves", "after_fs": 51, "steps_calculated": 46, "highest_rise_of_the_group's_centre_Å": 2.94, "kinetic_energy_along_the_normal_eV": 2.47, "binding_that_remains_eV": 0.19, "spare_eV": 2.29, "gained_by_changes_of_spin_state_eV": 0.02, "drift_of_the_total_energy_%_of_the_kick": -0.1}], "the_slowest_flight_that_left": {"about": "In r²SCAN, after the kick of 13.21 eV. The rise, the kinetic energy and the pull are along the normal, for the centre of mass of the kicked atoms with any ligands that hung on them, less any that have broken away. Their moment is that within the PAW spheres, which hold only part of it.", "columns": ["fs", "rise_Å", "kinetic_energy_eV", "the_cell's_potential_energy_eV", "pull_back_eV_per_Å", "moment_μB"], "rows": [[5.9, 0.54, 11.16, 2.01, 6.84, 0.0], [12.59, 1.06, 7.05, 5.74, 8.37, 0.0], [21.03, 1.54, 3.2, 9.34, 7.47, 0.0], [34.53, 2.02, 1.21, 11.04, 1.97, 0.16], [54.03, 2.51, 0.84, 10.9, 0.37, 0.24], [76.53, 3.01, 0.7, 11.05, 0.19, 0.26], [100.53, 3.52, 0.64, 10.92, 0.09, 0.28], [124.87, 4.01, 0.59, 11.38, 0.08, 0.28], [150.03, 4.5, 0.57, 11.16, 0.05, 0.28]], "hardest_pull_eV_per_Å": 8.37, "at_a_rise_of_Å": 1.06, "as_SiH_comes_clear": {"angle_from_the_normal_deg": 3, "kinetic_energy_of_its_sideways_motion_eV": 0.0, "kinetic_energy_of_its_rotation_and_vibration_eV": 0.17, "kinetic_energy_of_the_slab_eV": 1.51, "largest_move_of_an_atom_of_the_slab_Å": 0.33}}, "tests_of_the_method": {"The frozen removal energy in r²SCAN on a Γ-centred 3×3 mesh": {"eV": 10.27, "difference_eV": 0.0, "difference_%": 0.0}, "The frozen removal energy in r²SCAN with harder or semicore PAW files at 600 eV": {"eV": 10.3, "difference_eV": 0.04, "difference_%": 0.3}}, "structure": {"about": "In Å, with atoms counted from 0.", "cell": [[10.652, 0.0, 0.0], [-5.326, 9.225, 0.0], [0.0, 0.0, 24.8]], "symbols": ["C", "C", "C", "C", "C", "C", "C", "C", "C", "C", "C", "C", "Si", "Si", "Si", "Si", "Si", "Si", "Si", "Si", "Si", "Si", "Si", "Si", "C", "C", "C", "C", "C", "C", "C", "C", "C", "C", "C", "C", "Si", "Si", "Si", "Si", "Si", "Si", "Si", "Si", "Si", "Si", "Si", "Si", "C", "C", "C", "C", "C", "C", "C", "C", "C", "C", "C", "C", "Si", "Si", "Si", "Si", "Si", "Si", "Si", "Si", "Si", "Si", "Si", "Si", "C", "C", "C", "C", "C", "C", "C", "C", "C", "C", "C", "C", "Si", "Si", "Si", "Si", "Si", "Si", "Si", "Si", "Si", "Si", "Si", "Si", "H", "H", "H", "H", "H", "H", "H", "H", "H", "H", "H", "H", "H", "H", "H", "H", "H", "H", "H", "H", "H", "H", "H", "H"], "positions": [[-2.663, 4.612, 3.098], [-2.663, 7.687, 3.098], [0.0, 0.0, 3.098], [0.0, 3.075, 3.098], [0.0, 6.15, 3.098], [2.663, 1.537, 3.098], [2.663, 4.612, 3.098], [2.663, 7.687, 3.098], [5.326, 0.0, 3.098], [5.326, 3.075, 3.098], [5.326, 6.15, 3.098], [7.989, 1.537, 3.098], [-1.775, 6.15, 3.729], [3.551, 0.0, 3.729], [0.888, 1.537, 3.729], [0.888, 4.612, 3.729], [0.888, 7.687, 3.729], [3.551, 3.075, 3.729], [3.551, 6.15, 3.729], [8.876, 0.0, 3.729], [6.214, 1.537, 3.729], [6.214, 4.612, 3.729], [-4.438, 7.687, 3.729], [-1.775, 3.075, 3.729], [-1.775, 6.15, 5.618], [3.551, 0.0, 5.618], [0.888, 1.537, 5.618], [0.888, 4.612, 5.618], [0.888, 7.687, 5.618], [3.551, 3.075, 5.618], [3.551, 6.15, 5.618], [8.877, 0.0, 5.618], [6.214, 1.537, 5.618], [6.214, 4.612, 5.618], [-4.438, 7.687, 5.618], [-1.775, 3.075, 5.618], [-2.663, 4.612, 6.244], [-2.663, 7.687, 6.244], [0.0, 0.0, 6.244], [0.0, 3.075, 6.244], [0.0, 6.15, 6.244], [2.663, 1.537, 6.244], [2.663, 4.612, 6.244], [2.663, 7.687, 6.244], [5.326, 0.0, 6.244], [5.326, 3.075, 6.244], [5.326, 6.15, 6.244], [7.989, 1.537, 6.244], [-2.662, 4.612, 8.13], [-2.662, 7.687, 8.13], [0.001, 0.0, 8.13], [0.001, 3.075, 8.13], [0.001, 6.15, 8.13], [2.664, 1.537, 8.13], [2.664, 4.612, 8.13], [2.664, 7.687, 8.13], [5.327, 0.0, 8.13], [5.327, 3.075, 8.13], [5.327, 6.15, 8.13], [7.99, 1.537, 8.13], [-0.887, 4.612, 8.763], [-0.887, 7.687, 8.763], [1.776, 0.0, 8.763], [1.776, 3.075, 8.763], [1.776, 6.15, 8.763], [4.439, 1.537, 8.763], [4.439, 4.612, 8.763], [4.439, 7.687, 8.763], [7.102, 0.0, 8.763], [7.102, 3.075, 8.763], [-3.55, 6.15, 8.763], [-0.887, 1.537, 8.763], [-0.887, 4.612, 10.658], [-0.887, 7.687, 10.658], [1.776, 0.0, 10.658], [1.776, 3.075, 10.658], [1.776, 6.15, 10.658], [4.439, 1.537, 10.658], [4.439, 4.612, 10.658], [4.439, 7.687, 10.658], [7.102, 0.0, 10.658], [7.102, 3.075, 10.658], [-3.55, 6.15, 10.658], [-0.887, 1.537, 10.658], [-2.662, 4.612, 11.272], [-2.662, 7.687, 11.272], [0.001, 0.0, 11.272], [0.001, 3.075, 11.272], [0.001, 6.15, 11.272], [2.664, 1.537, 11.272], [2.664, 4.612, 11.272], [2.664, 7.687, 11.272], [5.327, 0.0, 11.272], [5.327, 3.075, 11.272], [5.327, 6.15, 11.272], [7.99, 1.537, 11.272], [-2.663, 4.612, 2.0], [-2.663, 7.687, 2.0], [0.0, 0.0, 2.0], [0.0, 3.075, 2.0], [0.0, 6.15, 2.0], [2.663, 1.537, 2.0], [2.663, 4.612, 2.0], [2.663, 7.687, 2.0], [5.326, 0.0, 2.0], [5.326, 3.075, 2.0], [5.326, 6.15, 2.0], [7.989, 1.537, 2.0], [-2.662, 4.612, 12.761], [-2.662, 7.687, 12.761], [0.001, 0.0, 12.761], [0.001, 3.075, 12.761], [0.001, 6.15, 12.761], [2.664, 1.537, 12.761], [2.663, 4.612, 12.761], [2.663, 7.687, 12.761], [5.327, -0.001, 12.761], [5.327, 3.074, 12.761], [5.327, 6.149, 12.761], [7.99, 1.537, 12.761]], "held_atoms": [0, 1, 2, 3, 4, 5, 6, 7, 8, 9, 10, 11, 12, 13, 14, 15, 16, 17, 18, 19, 20, 21, 22, 23, 96, 97, 98, 99, 100, 101, 102, 103, 104, 105, 106, 107], "kicked_atoms": [84, 108], "direction_of_the_kick": [0, 0, 1], "moves_of_over_0.2_Å_by_the_end_of_the_trial_at_13.21_eV": {"Si 84": [0.08, 0.15, 4.61], "H 108": [-0.85, -1.06, 2.88], "H 109": [0.04, -0.3, 0.01], "H 111": [-0.29, 0.16, 0.0], "H 112": [-0.29, -0.13, 0.0], "H 117": [0.23, 0.21, 0.02], "H 118": [0.28, -0.17, 0.0], "H 119": [0.06, 0.3, 0.02]}}, "run_times": ["r²SCAN relaxation in VASP (120 atoms): 690 s on 32 vCPUs (Intel Xeon).", "single point in VASP (r²SCAN), 8 runs (118 to 120 atoms): 85 to 1,390 s each on 32 vCPUs (AMD EPYC, Intel Xeon).", "single points of a free atom or molecule in VASP, in several spin states (r²SCAN), 4 runs (2 atoms): 33 to 92 s each on 16 vCPUs (AMD EPYC, Intel Xeon).", "a leg of a r²SCAN trajectory in VASP, 12 runs (120 atoms): 865 to 8,992 s each on 32 vCPUs (AMD EPYC, Intel Xeon).", "single points in VASP (r²SCAN, r²SCAN+rVV10, PBEsol, RPBE), 2 runs (118 to 120 atoms): 149 to 467 s each on 32 vCPUs (Intel Xeon).", "single points of a free atom or molecule in VASP, in several spin states (r²SCAN, r²SCAN+rVV10, PBEsol, RPBE) (2 atoms): 56 s on 16 vCPUs (AMD EPYC).", "r²SCAN single point in VASP, with Bader's charges by critic2 (120 atoms): 109 s on 32 vCPUs (AMD EPYC).", "single points in VASP (r²SCAN, HSE06), 2 runs (118 to 120 atoms): 1,027 to 2,169 s each on 32 vCPUs (AMD EPYC).", "single points of a free atom or molecule in VASP, in several spin states (r²SCAN, HSE06) (2 atoms): 41 s on 16 vCPUs (Intel Xeon)."]}